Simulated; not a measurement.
{"formula": "K2SeBr6", "space_group": "P4/mnc", "property": "point defect", "of": {"defect": "O on Br's site", "site": ["Br", "4e", 0, 0, 0.2403]}, "method": {"name": "HSE06 supercell at one k-point, with the atoms held where r²SCAN+rVV10 left them after a search in PBEsol, and corrected for its size", "program": "VASP 6.6.1, with our DFT code for the band gap and the permittivities, our DFT code for the step to the valence-band top, and pydefect 0.10.1 for the correction", "known_error": "Only two deep acceptors' levels were checked, which were 0.06 and 0.13 eV deeper than measured; it binds localised holes less deeply than our study in r²SCAN, by up to 2 eV in the widest gaps. Any check of this hybrid's levels against measurement, here or in the notes, used r²SCAN's step from the supercell's highest filled level to the valence-band top. None was repeated with the hybrid's own step, which is used here. That step is calculated in our DFT code, and is taken to be the same in VASP."}, "notes": ["Charges from +1 to −1 were calculated, in a supercell of 54 atoms whose images lie 10.1 Å apart. There, at one mean-value k-point, away from Γ, VASP relaxed twelve defect structures with PBEsol, and then, with r²SCAN+rVV10, the best at each charge that the defect held. A relaxation stops, often at its first step in the second functional, once it is predicted to gain under 4 meV more in the first or 8 meV in the second, and that gain is counted. One that runs out of steps may have up to 50 meV left. The size correction (after Kumagai and Oba) uses a static permittivity of 7.9 to 10.6 by axis. Of two sites it is on the one that is lowest at a charge of −1, by 0.00 eV in PBEsol. Its other charges were started only there, and on another site its levels may differ.", "The remaining notes are on the crystal's structure and ground state.", "The gap of a halide in r²SCAN+rVV10 is typically 25 to 35% too narrow, by our tests."], "caution": "Some of these results are doubtful; see the notes after them.", "structure": {"cell": {"a": 7.163, "c": 10.763}, "sites": [["K", "4d", 0, 0.5, 0.25], ["Se", "2a", 0, 0, 0], ["Br", "4e", 0, 0, 0.2403], ["Br", "8h", 0.2053, 0.2957, 0]], "relaxed_in": "r²SCAN+rVV10", "starting_structure": "a calculated one from the Materials Cloud three-dimensional crystals database, as copied in the data set Massive Atomic Diversity"}, "values": {"host_band_gap_eV": 2.48, "stable_charges": [1, -1], "transition_levels": [{"charges": "+1/-1", "above_valence_band_eV": 0.79, "below_conduction_band_eV": 1.68}]}, "ground_state": {"method": "r²SCAN+rVV10", "program": "our DFT code", "energy_above_hull_meV_per_atom": 0, "magnetic_order": "none"}, "notes_on_the_results": {"notes": ["VASP then ran HSE06 on three of the defect's structures and on the perfect cell, with the atoms held. Those are the states that were stable in r²SCAN or might become so, and the hybrid hasn't tested any other charge. The valence-band top is the perfect cell's highest level, moved by HSE06's own step from its k-point to the true top, and the gap of 2.5 eV is HSE06's by our DFT code. The step from the perfect cell's highest filled level to the valence-band top is 0.17 eV, by two HSE06 runs in our DFT code on r²SCAN+rVV10's structures: the perfect supercell at its one k-point, and the crystal's own cell on a k-mesh. Having only one k-point shifts that level, usually downwards through the exact exchange, and counting the step from it cancels that error.", "As the Fermi level rises through the gap, the defect's charge goes from +1 to −1. (+1/−1) lies 0.79 eV above the valence-band top and 1.68 eV below the conduction-band bottom. It takes more than one electron at once (negative U), and there the charge 0 lies 0.15 eV higher.", "Counting from the valence-band top, the study from r²SCAN+rVV10's energies, in the same gap, has (+1/0) unsettled at 0.22 eV; (0/−1) at 1.17 eV. That study's energy at a charge of 0 isn't plain r²SCAN's, whose self-interaction tends to spread a carrier. The trapped hole's energy is taken from its orbital, as calculated in the same structure without that carrier.", "At a charge of −1, it has 1 Se at 1.67 Å and 2 K at 3.01 to 3.03 Å, where Br had 1 Se at 2.59 Å and 4 K at 3.58 Å (of which 2 K are now 3.85 to 3.96 Å away), and lies 0.5 Å off the site. At a charge of +1, it has 1 Se at 1.72 Å and 2 K at 2.98 to 3.23 Å, where Br had 1 Se at 2.59 Å and 4 K at 3.58 Å (of which 2 K are now 5.50 to 5.81 Å away), and lies 2.5 Å off the site, and one Br atom has moved 3.1 Å towards the defect's site, and two Br have formed a bond of 2.47 Å.", "At a charge of −1, HSE06 leaves a force of 1.2 eV/Å, net of any in the perfect cell, on an atom, so that state might gain up to some tenths of an eV by relaxing. With self-interaction taken out, the study in r²SCAN traps a hole 1.17 eV from the valence-band top, at a charge of 0. Methods can differ by half an eV or more on such a carrier, even on one structure.", "At a charge of +1, 0 and −1 at least one starting structure didn't settle, or rearranged the whole cell, and is left out.", "At a charge of +1 it has moved so far that it is really an interstitial beside a vacancy. Only the nearest neighbours are listed, so longer bonds may be left out.", "HSE06 often makes so wide a gap too narrow, by a few tenths of an eV or, in the widest, by over 2 eV, so levels may lie further from one edge or both than is given, and one just inside the true gap may be missed.", "Another form of this crystal is 2 meV per atom lower, so this one may be unstable to a distortion that this supercell can't hold."]}, "run_times": {"this_property": ["Our DFT code, r²SCAN single point, 2 runs (18 atoms): 12 s (36 k-points) and 15 s (72 k-points) on 4 vCPUs (AMD EPYC).", "Our DFT code, r²SCAN single point with band energies (18 atoms, 36 k-points, bands at 30 k-points): 11 s on 16 vCPUs (AMD EPYC).", "Our DFT code, r²SCAN single point with band energies (18 atoms, 36 k-points, bands at 13 k-points): 17 s on 4 vCPUs (AMD EPYC).", "Our DFT code, HSE06 single point (18 atoms, 32 k-points): 50 s on 32 vCPUs (Intel Xeon).", "Our DFT code, r²SCAN single point with band energies (18 atoms, 32 k-points, bands at 4 k-points): 13 s on 4 vCPUs (Intel Xeon).", "Our DFT code, r²SCAN DFPT Γ-point phonons, permittivity and Born charges with their ground state (18 atoms, 36 k-points, further k-points of its own for the field's response): 88 s on 16 vCPUs (Intel Xeon).", "pydefect, finite-size charge corrections, 26 runs: 2 to 5 s each on 4 vCPUs (AMD EPYC), summing to 77 s.", "Our DFT code, HSE06 single point of the perfect supercell for the step to the valence-band top (54 atoms, 1 k-point): 25 s on 16 vCPUs (Intel Xeon).", "Our DFT code, HSE06 single point with band edges for the step to the valence-band top (18 atoms, 48 k-points): 12 s on 16 vCPUs (Intel Xeon).", "Its runs, timed or not, include those on the perfect crystal, and the semilocal search for the defect's structures."]}}